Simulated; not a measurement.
{"formula": "PrCo2Ga", "space_group": "P2/m", "property": "orbital make-up of the electronic states", "method": {"name": "r²SCAN, with Löwdin's projections of the states", "program": "our DFT code", "known_error": "In our tests on 61 crystals, our DFT code and VASP agreed within 0.05 eV on a centre and 1 point on a share nine times in ten, but another choice of orbitals often changes a share by 10 to 60% of itself, and typically moves a centre by 0.1 eV, or by 0.3 for an early metal's d and 0.7 for a metal's p."}, "notes": ["Our DFT code projects the states on free atoms' orbitals, made orthogonal by Löwdin's method, and our own script averages over energy, so counts and shares are approximate.", "A shell's centre is the mean energy of the middle 80% of its filled states, over all its element's atoms, and its marks are the means around their 10% and 90% points. Its count includes its share of the bonds, so a formally empty shell has one too.", "Energies are from the Fermi level, and states are counted down to −12 eV, or −17 for Pr 5d, Ga 4s and Ga 4p. A shell may have gaps between its marks, so its centre is a mean and needn't be a level. Weight in a distant band can pull a mark far out, and the centre too.", "Densities of states are of both spins, and are converged to about 5%, except beside narrow peaks and in dips. Those at the Fermi level are averaged over about 0.1 eV, so beside a steep edge they take in its tail.", "The rest of the states lies in shells that aren't named, such as most elements' outer s, or in no orbital, as between the atoms. Most metals' empty p shells aren't projected on, so their neighbours' counts and shares take in part of that weight.", "The d shell of Pr is wide enough to take in part of the neighbours' states, so its weight in the filled states and at the Fermi level can be too high.", "The remaining notes are on the crystal's structure and ground state.", "Pr is calculated as trivalent, with its 4f electrons held in the core, so their moment and levels are left out. Its PAW file is pslibrary's, regenerated with an added f projector that was set by agreement with VASP.", "r²SCAN puts the magnetic metals Cr, Fe and Co too low in energy beside many of their compounds, so one that has been made can seem unstable, most of all where that element is among its competing phases.", "r²SCAN can give a metal moments that are too large, or that the real one lacks, and can choose the wrong order."], "caution": "The crystal's structure or ground state is in some doubt; see the notes after the results.", "values": {"filled_shells": {"Pr 5d": {"electrons_per_atom": 2.4, "centre_eV": -1.83, "lower_mark_eV": -5.0, "upper_mark_eV": -0.4}, "Co 3d": {"electrons_per_atom": 7.8, "centre_eV": -1.97, "lower_mark_eV": -3.4, "upper_mark_eV": -0.7}, "Ga 4s": {"electrons_per_atom": 1.2, "centre_eV": -7.04, "lower_mark_eV": -8.8, "upper_mark_eV": -2.7}, "Ga 4p": {"electrons_per_atom": 2.5, "centre_eV": -3.0, "lower_mark_eV": -5.7, "upper_mark_eV": -0.7}}, "states_at_the_fermi_level_per_eV_per_atom": 0.44, "mean_states_per_eV_per_atom_in_ranges_from_the_fermi_level": {"−1.5 to 0 eV": 1.34, "−0.3 to 0 eV": 0.64, "0 to 0.3 eV": 0.43, "0 to 1.5 eV": 0.72}, "shares_at_the_fermi_level_percent": {"Co 3d": 45, "Pr 5d": 24, "Ga 4p": 14, "Ga 4s": 2, "the rest": 15}, "states_at_the_fermi_level_per_eV_per_atom_of_its_element": {"Pr 5d": 0.43, "Co 3d": 0.39, "Ga 4s": 0.038, "Ga 4p": 0.24}}, "structure": {"cell": {"a": 5.472, "b": 3.69, "c": 7.045, "beta": 91.47}, "sites": [["Pr", "2m", 0.2449, 0, 0.6758], ["Co", "1b", 0, 0.5, 0], ["Co", "1e", 0.5, 0.5, 0], ["Co", "2n", 0.3123, 0.5, 0.3401], ["Ga", "2m", 0.2533, 0, 0.1225]], "relaxed_in": "r²SCAN", "starting_structure": "a calculated one from the Materials Project"}, "ground_state": {"method": "r²SCAN", "program": "our DFT code", "energy_above_hull_meV_per_atom": 236, "magnetic_order_without_4f_moments": "ferrimagnetic"}, "notes_on_the_results": {"notes": ["Within 1.5 eV of the Fermi level the density of states, per eV and atom and averaged over about 0.1 eV, is highest (1.94) at −1.25 eV. It stays above half of that from −1.78 to −0.48 eV, which reaches beyond those 1.5 eV. Within 1.5 eV of the Fermi level it is lowest (0.41) at +0.10 eV.", "The remaining notes are on the crystal's structure and ground state.", "The crystal's relaxation began in space group Pmma with 8 atoms in the primitive cell, and didn't keep that symmetry.", "Against the structure on which the magnetic orders were first compared, the lowest one's relaxation strains the crystal by up to 3.8% and shifts atoms by up to 0.33 Å."]}, "run_times": {"this_property": ["Our DFT code, r²SCAN single point with density of states (8 atoms, 350 k-points, 2,160-point k-mesh for the density of states, spin-polarised): 89 s on 16 vCPUs (AMD EPYC)."]}}